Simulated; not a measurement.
{"fragment": "HCOOH", "formula": "CH2O2", "covered_by": "C6H6*, 3 in the cell, or 1.7 a nm²", "abbreviations": {"C6H6": "benzene, C6H6"}, "face": "Mo(110)", "about": "Part of a network of reactions for the thermal atomic layer deposition of Mo on itself. The slab was cut from the crystal at rev-vdW-DF2's lattice (a = 3.149 Å), and is 6.7 Å thick, with its lowest 50% of atoms held. In rev-vdW-DF2's tests of this slab with Cl, CO and an adatom, a finer k-mesh than the energies' moved an energy of adsorption by up to 0.03 eV (1.5%), a wider cell (where the site was the same) by 0.02 eV (0.8%), and more held layers by 0.02 eV (0.9%), where the percentages are of those energies' mean size. ", "method": "Plane-wave PAW DFT in our DFT code. rev-vdW-DF2 made the structures and vibrations, from starts that learned potentials proposed, and r²SCAN+rVV10, optB88-vdW and RPBE are single points on those structures. optB88-vdW is close kin to rev-vdW-DF2, so their agreement shows little. RPBE has no dispersion, so it binds large fragments too weakly, to the slab and to each other. A star marks what is adsorbed. Energies are electronic, with no zero-point energy unless they say so. PET-MAD ran with D3 dispersion. The slab is Mo100, with its lowest 50 atoms held, in a cell of 1.75 nm² by 22.5 Å, with a dipole correction. Its k-mesh is 2×2 shifted for structures and 3×3 for energies, which are extrapolated from a Gaussian smearing of 0.2 eV. Each energy had a search for lower electronic states. rev-vdW-DF2's also tested for a magnet, and the other methods have spin only where it found one. In a bond or a structure the slab's atoms are marked (s) and the layer's (l), and z is from the slab's highest atom under the layer alone. Atoms count as bonded within 1.22 times the sum of their covalent radii plus 0.1 Å, and hollows of different stacking aren't told apart. Wavenumbers are with the slab held still, so by the reduced mass the stretch of a bond to one of its atoms is too low, by up to about half where that atom is much the lighter. The layer is held still too, so the stretch of a heavy atom's bond to one of its light atoms can be several times too low. The layer's copies are spectators, and whatever the equation names is added to them. Every structure has that same count, which stay whole on the slab but are arranged anew, and its energy is taken against the layer alone, as its own search arranged it, which needn't be the lowest way. What is added can squeeze the spectators into the rest of a small cell, which can cost more than on a wide face at this coverage. Only a metal atom that is added, bare or in a complex, may bond to spectators, and not if one of its ligands is their like. Any other bond to one counts as another species, and so as another step. Whether such a layer would form, or last at a process's temperature, isn't tested here.", "the_layer_alone_in_rev-vdW-DF2": {"copies_by_their_bonds": {"C to 1 Mo (×3); C to 2 Mo (×2); C to 3 Mo": 3}}, "known_errors": ["Against 9 binding energies of H, O and small molecules on Ru, Rh and Ir, derived from measurements, the mean absolute error was 0.33 eV (29% of the mean size) in rev-vdW-DF2, 0.49 (43%) in r²SCAN+rVV10, 0.33 (29%) in optB88-vdW and 0.29 (25%) in RPBE. In rev-vdW-DF2, all of them were too strong. RPBE's error is mostly that of NH₃ and two alkanes, which it binds too weakly or not at all. In rev-vdW-DF2, 7 differences between them of over 0.2 eV (0.61 on average) were 25% off, and 100% had the right sign. So rev-vdW-DF2 missed our pass mark (0.2 eV and 25%, with differences under 50% off and 85% right in sign). Trends between faces are barely tested. No measured case had a halogen, a precursor or a large ligand, or was on Mo or a compound.", "That check is of clean faces. Among spectators only two values were checked, water's binding among O on Ru and CO's barrier to burning among O on Rh (with 0.44 of a layer, against the measured 0.5), and the mean absolute error was 0.18 eV (20% of the mean size) in rev-vdW-DF2, 0.33 (37%) in r²SCAN+rVV10, 0.18 (21%) in optB88-vdW and 0.27 (30%) in RPBE. These are too few for a pass.", "A lower arrangement may exist. A fragment that is no step's reactant has seldom had such a start.", "Of 161 random states and tops on covered faces, a search twice as long from another seed found one lower by over 0.1 eV for 29 (18%), by 1.12 eV at most, and only a higher one for 25. It found one for 1 of the 2 that had none.", "In 14 random cases with no spin in the narrower cells, VASP's r²SCAN+rVV10 gave the saddles' heights over their two ends within 0.008 eV of this program's on average (1.0% of their mean size), and 0.04 eV at worst."], "search": "The learned potential PET-MAD relaxed 73 starts, and then 32 changes to the lowest. Some were set aside, as it broke up (2 starts). Another learned potential relaxed the lowest again. DFT relaxed 4 of the proposed structures.", "reaction": "HCOOH(g) → HCOOH*", "its_energy_eV": {"covered": {"rev-vdW-DF2": -1.68, "r²SCAN+rVV10": -1.92, "optB88-vdW": -1.72, "RPBE": -0.55, "range": "1.37 eV, 93% of their mean size (0.24 eV without RPBE)", "signs": "agree"}, "clean": {"rev-vdW-DF2": -1.69, "r²SCAN+rVV10": -1.93, "optB88-vdW": -1.72, "RPBE": -0.67}}, "rise_from_the_clean_face_eV": {"rev-vdW-DF2": 0.01, "r²SCAN+rVV10": 0.02, "optB88-vdW": 0.0, "RPBE": 0.12, "range": "0.12 eV, of values near zero (0.02 eV without RPBE)", "signs": "too near zero to tell"}, "in_rev-vdW-DF2": {"bonded": "O to 2 Mo; C to 1 Mo; O to 1 Mo", "bonded_on_the_clean_face": "O to 2 Mo; C to 1 Mo; O to 1 Mo", "bonds_to_the_slab_Å": {"O1–Mo(s)": [2.17, 2.2], "C2–Mo(s)": [2.2], "O4–Mo(s)": [2.27]}, "own_bonds_Å": {"O1–C2": 1.41, "C2–H3": 1.11, "C2–O4": 1.48, "O4–H5": 0.98}, "bader_charge_e": -1.05, "bader_charges_e": {"O1": -1.1, "C2": 0.57, "H3": 0.01, "O4": -1.07, "H5": 0.54}, "work_function_eV": {"the_layer_alone": 3.73, "with_it": 3.61}, "wavenumbers_cm-1": "144 170 233 297 347 460 485 537 769 878 1086 1184 1261 2874 3473", "to_the_nearest_spectators_Å": ["O4–H(l) 2.59", "O1–H(l) 2.68", "H5–H(l) 3.42"], "structure_Å": "O1 0.00 0.00 1.53; C2 1.33 0.41 1.80; H3 1.34 1.01 2.73; O4 2.15 -0.79 2.06; H5 1.60 -1.47 2.50; Mo(s) 0.00 -1.36 -0.15; Mo(s) -0.90 1.20 -0.08; Mo(s) 1.91 1.28 -0.14; Mo(s) 2.78 -1.36 -0.05; H(l) 4.63 -1.32 2.60; H(l) -0.63 2.41 2.53; H(l) -0.03 -4.48 2.48"}, "notes": ["Some of the clean face's values are from a cell of another width."], "run_times": ["a search for a fragment's layers with the learned potential PET-MAD (172 atoms): 2,164 s on 16 vCPUs (Intel Xeon).", "anneals by molecular dynamics, and relaxations with a learned potential, and not DFT (136 atoms): 90 s on one shared H100.", "relaxations with a learned potential, and not DFT, 2 runs (136 to 141 atoms): 2 s each on one shared H100.", "rev-vdW-DF2 relaxation of a slab in our DFT code, 8 runs (136 to 141 atoms): 226 to 452 s each on 16 vCPUs (AMD EPYC, Intel Xeon).", "rev-vdW-DF2 single point on a slab in our DFT code, with a search for lower electronic states, 4 runs (136 to 141 atoms): 117 to 1,660 s each on 16 vCPUs (AMD EPYC, Intel Xeon).", "a search for a fragment's poses with the learned potential PET-MAD (105 atoms): 440 s on 16 vCPUs (AMD EPYC).", "a search for a fragment's poses among spectators with the learned potential PET-MAD (141 atoms): 473 s on 16 vCPUs (Intel Xeon).", "r²SCAN+rVV10 single point on a slab in our DFT code, with a search for lower electronic states, 2 runs (136 to 141 atoms): 250 to 258 s each on 16 vCPUs (AMD EPYC).", "optB88-vdW single point on a slab in our DFT code, with a search for lower electronic states, 2 runs (136 to 141 atoms): 110 to 295 s each on 16 vCPUs (AMD EPYC, Intel Xeon).", "RPBE single point on a slab in our DFT code, with a search for lower electronic states, 2 runs (136 to 141 atoms): 91 to 100 s each on 16 vCPUs (AMD EPYC).", "rev-vdW-DF2 force constants of an adsorbate by finite differences in our DFT code (141 atoms): 934 s on 16 vCPUs (AMD EPYC)."]}